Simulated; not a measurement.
{"formula": "LaCu2Ga", "space_group": "P6_3/mmc", "property": "relaxed structure and formation energy", "method": {"name": "r²SCAN", "program": "dft", "known_error": "On alloys and other crystals with few anions or none in our tests, it missed measured formation enthalpies by 0.05 eV per atom and volumes by 1.5% on average. Its competing phases and elements may have used any of our builds. Put on one zero, their energies agreed within 0.13 meV per atom in nine of ten, but about one magnetic run in fifty ended in another state."}, "notes": ["A learned potential took the relaxation's first steps, and DFT finished it. No distortion of lower symmetry was looked for, except any that an order of spins or orbitals brings, so the crystal may be unstable against one.", "The hull is built from a list of measured and predicted phases of these elements, in the same method. Most of those were relaxed by a learned potential and then loosely by DFT, which in a few left the potential's cell as it was.", "In our tests the cohesive energies of 22 transition metals missed by 0.4 eV per atom on average, and a compound carries its elements' errors in proportion.", "The states at the Fermi level are averaged over about 0.1 eV.", "The formation energy is relative to double hcp La, fcc Cu and α-Ga."], "caution": "Some of these results are doubtful; see the notes after them.", "values": {"formation_energy_eV_per_atom": -0.353, "energy_above_hull_meV_per_atom": 47, "cohesive_energy_eV_per_atom": 3.99, "band_gap_eV": 0.0, "states_at_fermi_level_per_eV_per_atom": 0.76, "unenhanced_sommerfeld_coefficient_mJ_per_K2_per_mol_of_atoms": 1.8, "density_g_per_cm3": 7.14, "volume_Å3_per_atom": 19.51, "magnetic_order": "ferromagnetic", "kind_of_order_is_decided_in_this_method": false, "net_moment_μB_per_formula_unit": 0.22, "dimensions_of_bonding": 3, "is_polar": false, "nearest_neighbours_Å": {"Cu–Ga": 2.48, "La–Cu": 2.99}, "neighbours": {"La": "8 Cu (2 at 2.99 and 6 at 3.19 Å) and 6 Ga at 3.51 Å", "Cu": "3 Ga at 2.48 Å, 3 Cu at 2.61 Å and 4 La (1 at 2.99 and 3 at 3.19 Å)", "Ga": "6 Cu at 2.48 Å and 6 La at 3.51 Å [icosahedron]"}, "lowest_mixture_of_other_formulas": [{"formula": "LaCu5", "space_group": "P6/mmm", "share_of_atoms": 0.5, "formation_energy_eV_per_atom": -0.137, "structure_is_from": "the Materials Project"}, {"formula": "LaGa2", "space_group": "P6/mmm", "share_of_atoms": 0.375, "formation_energy_eV_per_atom": -0.819, "structure_is_from": "the Materials Project"}, {"formula": "LaCu2", "space_group": "P6/mmm", "share_of_atoms": 0.125, "formation_energy_eV_per_atom": -0.195, "structure_is_from": "the Materials Project"}], "energy_above_that_mixture_meV_per_atom": 47}, "structure": {"cell": {"a": 4.225, "c": 10.096}, "sites": [["La", "2c", "1/3", "2/3", 0.25], ["Cu", "4f", "1/3", "2/3", 0.5464], ["Ga", "2a", 0, 0, 0]], "relaxed_in": "r²SCAN", "before_relaxation": {"source": "a calculated one from the Alexandria database", "space_group": "P6_3/mmc", "cell": {"a": 4.287, "c": 9.926}, "sites": [["La", "2c", "1/3", "2/3", 0.25], ["Cu", "4f", "1/3", "2/3", 0.5517], ["Ga", "2a", 0, 0, 0]]}}, "notes_on_the_results": {"notes": ["Another structure of this formula, one from Alexandria in space group R-3m, lies 2 meV per atom below the crystal, which counts as a tie, and has nearly the same volume.", "The magnetic order is undecided, since the lowest states are too close to rank with confidence. DFT often gives a metal weak moments that the real one lacks, so this one's may not be real."]}, "run_times": {"relaxation_and_ground_state": ["The learned potential PET-MAD, first guess at the structure, which DFT may not use (8 atoms): 15 s on 4 vCPUs (AMD EPYC).", "r²SCAN single point, 10 runs (8 atoms): from 5 s (324 k-points, light settings) to 28 s (720 k-points, spin-polarised) on 4 vCPUs (AMD EPYC), summing to 2.3 min.", "r²SCAN single point, 3 runs (16 atoms, spin-polarised, light settings): from 20 s (162 k-points) to 46 s (200 k-points) on 16 vCPUs (Intel Xeon), summing to 95 s.", "r²SCAN relaxation (8 atoms, 324 k-points, 6 steps): 12 s on 4 vCPUs (AMD EPYC).", "r²SCAN single point with band energies (8 atoms, 720 k-points, bands at 138 k-points, spin-polarised): 23 s on 16 vCPUs (Intel Xeon).", "Together these used 42 vCPU-minutes."]}}